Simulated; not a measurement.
{"formula": "MnPS3", "space_group": "C2/m", "property": "each d shell's own U and V, and the gap and moments with them", "method": {"name": "linear response for U and V in r²SCAN, starting from the crystal as relaxed in r²SCAN+rVV10", "program": "dft", "settings": {"element": "Mn"}, "run_in": "r²SCAN+U+V", "as_run": ["The DFT code calculated U and V by linear response in r²SCAN, from small finite shifts of the levels, in the ground state's magnetic order and with no atom moved, and repeated that until they were self-consistent."], "by_quantity": ["band gap, spin moment of Mn: r²SCAN with its own U and V"], "in_general": "U, the repulsion within a d shell, and V, that with the ligands' p shells, come from their occupations' response to shifted levels, self-consistently in r²SCAN, on the ground state's structure and magnetic order. A U belongs to its functional and orbitals, here the 2+ ions'. Gaps missed measured ones by 0.4 eV on average in chlorides, bromides and chalcogenides, and 1 in oxides. MnF₂'s is over 3 eV too narrow. The DFT code calculates the states, their responses and each U and V. Our own scripts take means, gaps and orbitals' shares from its outputs, and the middle of any V that it gives only as a range.", "caveats": ["U and V are calculated, but the orbitals on which they act were chosen here partly for giving gaps nearer to some measured ones, perhaps including this crystal's."]}, "notes": ["The DFT code calculated U and V by linear response in r²SCAN, from small finite shifts of the levels, in the ground state's magnetic order and with no atom moved, and repeated that until they were self-consistent."], "values": {"mean_U_by_linear_response_in_r²SCAN_in_eV": 5.43, "mean_V_to_the_ligands_by_linear_response_in_r²SCAN_in_eV": 0.38, "band_gap_by_r²SCAN+U+V_in_eV": 2.82, "band_gap_by_r²SCAN+U_with_its_own_U_and_no_V_in_eV": 2.81, "largest_moment_of_an_atom_by_r²SCAN+U+V_in_μB": 4.53}, "structure": {"cell": {"a": 6.03, "b": 10.45, "c": 6.781, "beta": 107.02}, "sites": [["Mn", "4g", 0, 0.1673, 0], ["P", "4i", 0.4438, 0, 0.8305], ["S", "4i", 0.2558, 0, 0.248], ["S", "8j", 0.2449, 0.3373, 0.2497]], "relaxed_in": "r²SCAN+rVV10", "starting_structure": "a calculated one from the Materials Project"}, "notes_on_the_results": {"notes": ["U: Mn 5.43 eV. V: Mn–S 0.38 eV at 2.60 Å.", "Raising the d levels of one Mn atom drives electrons out of its shell at 0.0523 per eV with the potential held, and at 0.0410 once the other electrons have responded. U is roughly the difference of those two rates' reciprocals.", "Occupations of the natural d orbitals, out of 1: Mn, 5.17 electrons, majority 0.99 × 5 and minority 0.08 × 2, 0.01 × 3.", "Band gap: U and V give 2.82 eV, the same U alone gives 2.81 eV, and plain r²SCAN gives 1.90 eV.", "Moments within atomic spheres, with U and V, with the same U alone and with neither, in turn: Mn 4.53, 4.54 and 4.34 μB.", "Within 0.3 eV of the k-mesh's band edges, the valence band is 85% S p and 10% Mn d, and the conduction band 33% S p, 20% P p, 10% Mn d and 37% other orbitals. Here d is counted on the 2+ ions' orbitals, and the other orbitals are all the rest, such as s bands and the other cations' empty shells."]}, "run_times": {"this_calculation": ["r²SCAN+U+V self-consistent Hubbard parameters by finite-difference linear response in the cell and a supercell, with ground states and bands (80 atoms, 1 k-point, spin-polarised): 7.7 min on 32 vCPUs (Intel Xeon)."]}}